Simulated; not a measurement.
{"formula": "Fe3Ni2Rh2", "space_group": "C2/m", "property": "band gap", "method": {"name": "HSE06, without phonons or spin–orbit coupling", "program": "dft", "known_error": "In our tests HSE06 closed several narrow gaps, of up to 0.3 eV, and an optical one of 0.75 eV. A zero can also be false where the real crystal has a lower symmetry."}, "notes": ["The remaining notes are on the crystal's structure and ground state.", "r²SCAN puts the magnetic metals Cr, Fe and Co too low in energy beside many of their compounds, so one that has been made can seem unstable, most of all where that element is among its competing phases.", "r²SCAN can give a metal moments that are too large, or that the real one lacks, and can choose the wrong order."], "caution": "The crystal's structure or ground state is in some doubt; see the notes after the results.", "structure": {"cell": {"a": 8.105, "b": 3.659, "c": 5.94, "beta": 100.57}, "sites": [["Fe", "2a", 0, 0, 0], ["Fe", "4i", 0.2934, 0, 0.8458], ["Ni", "4i", 0.1386, 0, 0.4307], ["Rh", "4i", 0.4172, 0, 0.284]], "relaxed_in": "r²SCAN", "starting_structure": "a calculated one from the Alexandria database"}, "values": {"band_gap_eV": 0.0}, "ground_state": {"method": "r²SCAN", "program": "dft", "energy_above_hull_meV_per_atom": 124, "band_gap_eV": 0.0, "magnetic_order": "ferromagnetic"}, "notes_on_the_results": {"notes": ["Neither spin has a gap at the Fermi level in HSE06.", "HSE06's result is from a start with a U on the d or f orbitals (but none in the result), which ends 12 meV per atom below the usual start, with no atom moved.", "The remaining notes are on the crystal's structure and ground state.", "The ground state leaves out spin–orbit coupling, which is strong on Rh, and can change or remove the moments, and with them the order and any gap."]}, "run_times": {"this_property": ["HSE06 single point with band energies, 2 runs (7 atoms, 192 k-points, bands at 15 k-points, spin-polarised): 33 to 49 s each on 16 vCPUs (AMD EPYC).", "HSE06 single point (7 atoms, 192 k-points, spin-polarised): 25 s on 16 vCPUs (AMD EPYC).", "Together these used 29 vCPU-minutes."]}}